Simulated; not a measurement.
{"formula": "CsHgScBr6", "space_group": "P312", "property": "spin–orbit splittings at the band edges", "method": {"name": "r²SCAN with spin–orbit coupling", "program": "dft", "known_error": "In our tests on 11 semiconductors with no atom heavier than tellurium, r²SCAN's split-off energies were typically 5% under the measured ones (in Carrier and Wei, arXiv:cond-mat/0403409), while its gaps are usually too narrow, and its spin splittings have had only one test against measurement (Sakano et al., arXiv:1205.3005)."}, "notes": ["The bands, and so the gap, were made self-consistent with spin–orbit coupling, with no atom moved.", "Coordinates of k are in the reciprocal axes of the conventional cell.", "The remaining notes are on the crystal's structure and ground state.", "The gap of a halide in r²SCAN+rVV10 is typically 25 to 35% too narrow, by our tests."], "values": {"r²SCAN_gap_without_the_coupling_eV": 2.54, "r²SCAN_gap_with_the_coupling_eV": 2.45, "valence_top_at": "near k = (0, 0, 0.17)", "conduction_bottom_at": "Γ", "valence_spin_splitting_meV": 19, "valence_spin_splitting_coefficient_α_eV_Å": 0.09, "conduction_spin_splitting_meV": 0, "conduction_spin_splitting_coefficient_α_eV_Å": 0.07}, "structure": {"cell": {"a": 7.048, "c": 8.013}, "sites": [["Cs", "1a", 0, 0, 0], ["Hg", "1d", "1/3", "2/3", 0.5], ["Sc", "1f", "2/3", "1/3", 0.5], ["Br", "6l", 0.377, 0.0168, 0.304]], "relaxed_in": "r²SCAN+rVV10", "starting_structure": "a calculated one from the Alexandria database"}, "ground_state": {"method": "r²SCAN+rVV10", "program": "dft", "energy_above_hull_meV_per_atom": 71, "magnetic_order": "none"}, "notes_on_the_results": {"notes": ["Without the coupling, neither edge is a threefold level that lies clear of the other bands, so no split-off energy is given.", "Spins at the valence edge: the band's two branches lie 19 meV apart. The edge lies 0.131 Å⁻¹ from Γ, where time reversal makes them meet, and 5.3 meV higher than the band there. Near Γ they part by 2αk, with a linear coefficient α of 0.09 eV Å along [0 0 1] and next to nothing across it. The spins keep mostly to one axis, along [0 0 1]. Their component along it makes up 100% of their squared length, with each direction of k weighted by its splitting squared. Rashba's pattern makes up 0% of the spins' squared length, with the same weights.", "Spins at the conduction edge: the band's two branches lie within 1 meV of each other. Near Γ they part by 2αk, with a linear coefficient α of 0.07 eV Å across [0 0 1] and next to nothing along it. The spins point towards the point or away from it, in a radial pattern. Their component along any one axis makes up at most 49% of their squared length, with each direction of k weighted by its splitting squared. Rashba's pattern makes up 0% of the spins' squared length, with the same weights."]}, "run_times": {"this_property": ["r²SCAN single point, 2 runs (9 atoms): 10 s (48 k-points) and 17 s (150 k-points) on 4 vCPUs (Intel Xeon).", "r²SCAN single point with band energies, 2 runs (9 atoms, 48 k-points): 17 s (bands at 21 k-points) and 19 s (bands at 38 k-points) on 4 vCPUs (Intel Xeon).", "r²SCAN+SOC single point with band energies (9 atoms, 48 k-points, with a search for the band edges over many further k-points): 18 s on 16 vCPUs (Intel Xeon).", "Together these used 9.0 vCPU-minutes."]}}